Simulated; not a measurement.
{"formula": "SrNiPdSn2", "space_group": "I-4m2", "property": "orbital make-up of the electronic states", "method": {"name": "r²SCAN, with Löwdin's projections of the states", "program": "our DFT code", "known_error": "In our tests on 61 crystals, our DFT code and VASP agreed within 0.05 eV on a centre and 1 point on a share nine times in ten, but another choice of orbitals often changes a share by 10 to 60% of itself, and typically moves a centre by 0.1 eV, or by 0.3 for an early metal's d and 0.7 for a metal's p."}, "notes": ["Our DFT code projects the states on free atoms' orbitals, made orthogonal by Löwdin's method, and our own script averages over energy, so counts and shares are approximate.", "A shell's centre is the mean energy of the middle 80% of its filled states, over all its element's atoms, and its marks are the means around their 10% and 90% points. Its count includes its share of the bonds, so a formally empty shell has one too.", "Energies are from the Fermi level, and states are counted down to −12 eV, or −17 for Sn 5s and Sn 5p. A shell may have gaps between its marks, so its centre is a mean and needn't be a level. Weight in a distant band can pull a mark far out, and the centre too.", "Densities of states are of both spins, and are converged to about 5%, except beside narrow peaks and in dips. Those at the Fermi level are averaged over about 0.1 eV, so beside a steep edge they take in its tail.", "The rest of the states lies in shells that aren't named, such as most elements' outer s, or in no orbital, as between the atoms. Most metals' empty p shells aren't projected on, so their neighbours' counts and shares take in part of that weight.", "The empty d shell of Sr is projected on for the shares, and not for the counts.", "The d shell of Sr is wide enough to take in part of the neighbours' states, so its weight at the Fermi level can be too high.", "These states are calculated without spin–orbit coupling, which would split Sn 5p."], "structure": {"cell": {"a": 4.588, "c": 10.832}, "sites": [["Sr", "2a", 0, 0, 0], ["Ni", "2c", 0, 0.5, 0.25], ["Pd", "2d", 0, 0.5, 0.75], ["Sn", "4e", 0, 0, 0.3617]], "relaxed_in": "r²SCAN", "starting_structure": "a calculated one from the Alexandria database"}, "values": {"filled_shells": {"Ni 3d": {"electrons_per_atom": 9.0, "centre_eV": -1.53, "lower_mark_eV": -2.3, "upper_mark_eV": -0.6}, "Pd 4d": {"electrons_per_atom": 9.4, "centre_eV": -3.39, "lower_mark_eV": -4.5, "upper_mark_eV": -1.8}, "Sn 5s": {"electrons_per_atom": 1.5, "centre_eV": -7.61, "lower_mark_eV": -9.1, "upper_mark_eV": -2.6}, "Sn 5p": {"electrons_per_atom": 3.1, "centre_eV": -2.73, "lower_mark_eV": -5.1, "upper_mark_eV": -0.5}}, "states_at_the_fermi_level_per_eV_per_atom": 0.58, "mean_states_per_eV_per_atom_in_ranges_from_the_fermi_level": {"−1.5 to 0 eV": 0.91, "−0.3 to 0 eV": 0.6, "0 to 0.3 eV": 0.55, "0 to 1.5 eV": 0.4}, "shares_at_the_fermi_level_percent": {"Sn 5p": 35, "Ni 3d": 28, "Sr 4d": 17, "Pd 4d": 10, "Sn 5s": 4, "the rest": 8}, "states_at_the_fermi_level_per_eV_per_atom_of_its_element": {"Sr 4d": 0.48, "Ni 3d": 0.79, "Pd 4d": 0.28, "Sn 5s": 0.053, "Sn 5p": 0.5}}, "ground_state": {"method": "r²SCAN", "program": "our DFT code", "energy_above_hull_meV_per_atom": 56, "magnetic_order": "none"}, "notes_on_the_results": {"notes": ["Within 1.5 eV of the Fermi level the density of states, per eV and atom and averaged over about 0.1 eV, is highest (2.13) at −1.35 eV. It stays above half of that from −2.23 to −1.23 eV, which reaches beyond those 1.5 eV. Within 1.5 eV of the Fermi level it is lowest (0.29) at the upper end of that range."]}, "run_times": {"this_property": ["Our DFT code, r²SCAN single point with density of states, 2 runs (5 atoms, 9×9×9 k-mesh, 16×16×16 k-mesh for the density of states): 65 to 79 s each on 4 vCPUs (AMD EPYC).", "Of these, the runs added for the analysis of the shells (methods run: r²SCAN) used 5.3 vCPU-minutes.", "Of these, the runs added for the analysis of the Fermi level (methods run: r²SCAN) used 4.3 vCPU-minutes.", "A calculation may also rest on runs that weren't added for it."]}}